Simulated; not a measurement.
{"kind": "a ferroelectric domain wall in a random alloy", "material": "Al₀.₅₇₄Mg₀.₂₁₃Hf₀.₂₁₃N", "phase": "wurtzite (P6₃mc), whose non-polar parent has flat hexagonal layers. That phase is assumed, and needn't be the stable one, nor switch in practice", "condition": "on its own relaxed lattice", "wall": "180° wall on (10-10), the zigzag inversion boundary IDB*", "method": "Plane-wave PAW DFT at 0 K, with no applied field and no zero-point energy, in the DFT code, whose builds are named with the runs below. The main method is r²SCAN+rVV10, on whose forces the structures were relaxed. The periodic cell has 216 sites and two walls, and is 26 Å long. It holds one random arrangement (number 1), with the guests spread evenly over the planes, and its lattice is the single domain's, relaxed in the host's shape. The wall's energy is the mean of four walls, from two cells in which the domains have changed places, so that the alloy's local preference for either domain cancels. One wall was then put at four places, 2.8 Å apart, which climbing elastic bands join, with the wall held flat, so that all the rows of atoms in one plane reverse together. A wall that moves row by row meets lower barriers. The learned potential PET-MAD proposed starts and steps. It relaxed 6 shaken copies of each single domain, 11 of each place of the wall and several starting paths for each band, and DFT tried the lowest. A copy of a single domain in which a row had reversed wasn't counted, though in a rich alloy one can be lower. The values in r²SCAN, PBEsol, LDA and HSE06 are single points on the main method's structures, stretched as each one's lattice of the pure host is, which tend to agree better than separate relaxations would. In a rich alloy the pure host's stretch leaves the other methods under stress. The DFT code's energies are on a shifted 2×2×1 k-mesh, at a cutoff of 540 eV (510 in HSE06). Its search for lower electronic states was on for each of those points, which were closed shells, without spin.", "numerical_checks": "One arrangement in a small cell is only a sample. Along one series of AlScN the wall's energy strayed from a smooth trend by up to about 20%. Barriers hold only for the cell that is named, since in AlN eight lone defects' effects on one changed by 100% of their mean size, on average, in a cell of twice the area.", "series": ["The 180° wall on (10-10), the zigzag inversion boundary IDB*, in AlN alloyed with Mg and Hf in the ratio 1:1, in arrangement 1, changing the share of its Al that is replaced", "The 180° wall on (10-10), the zigzag inversion boundary IDB*, in AlN with about 42% of its Al replaced, in arrangement 1, changing the guests"], "lab_check": "No measured barrier or binding energy was found, nor any directly measured wall energy, so those are unchecked. The main method met five of six marks on walls' structure and gap, which were set beforehand. At GaN's (10-10) wall one domain's Ga layers lie 7.5 pm along c from the other's N layers, against a measured 8 ± 1 (7% less), and the wall expands by 4.7 pm, against 0 ± 4, which is the miss (1.7% of the planes' spacing; Labat et al., doi:10.1021/acsnano.5b03857). That plane is lower than (11-20), as is seen. The gap there is unchanged within 0.4%, where luminescence suggests a fall of 0.55% (arXiv:1607.04036). That met its mark only barely, so small changes of a gap shouldn't be trusted. In GaN with 31% Sc, the steps between facing columns are 2% larger for the metals, and 15% smaller for N, than those imaged in a film that its authors modelled at that share (arXiv:2312.08645).", "wall_energy_mJ_per_m2": {"r²SCAN+rVV10": 187, "r²SCAN": 180, "PBEsol": 176, "LDA": 185, "HSE06": 176}, "mean_barrier_of_the_three_steps_in_both_directions_mJ_per_m2": {"r²SCAN+rVV10": 243, "r²SCAN": 243, "PBEsol": 220, "LDA": 230, "HSE06": 237}, "agreement": "The methods agree on the sign of the wall's energy, and span 6% of the largest value. The methods agree on the sign of the mean barrier to one step of the wall, and span 9% of the largest value.", "frame": "The wall lies in the xy plane, with the domain A above it and B below, and a step moves it upwards, so that B grows. From the non-polar parent, A's cations are shifted against its anions towards +x, and B's towards −x, and at a 90° wall both towards +z as well. A row is a line of atoms along x.", "steps": [{"band": 1, "cations_in_the_rows_that_reverse": {"Hf": 3, "Al": 7, "Mg": 2}, "barrier_upwards_and_downwards_eV": {"r²SCAN+rVV10": [1.59, 1.777], "r²SCAN": [1.606, 1.78], "PBEsol": [1.431, 1.622], "LDA": [1.467, 1.668], "HSE06": [1.555, 1.738]}}, {"band": 2, "cations_in_the_rows_that_reverse": {"Al": 7, "Mg": 4, "Hf": 3}, "barrier_upwards_and_downwards_eV": {"r²SCAN+rVV10": [1.556, 1.336], "r²SCAN": [1.555, 1.342], "PBEsol": [1.407, 1.192], "LDA": [1.444, 1.229], "HSE06": [1.523, 1.324]}}, {"band": 3, "cations_in_the_rows_that_reverse": {"Al": 6, "Hf": 2, "Mg": 2}, "barrier_upwards_and_downwards_eV": {"r²SCAN+rVV10": [1.212, 1.523], "r²SCAN": [1.207, 1.513], "PBEsol": [1.101, 1.423], "LDA": [1.146, 1.478], "HSE06": [1.165, 1.463]}}], "in_r²SCAN+rVV10": {"lattice_Å": {"a": 3.28, "c": 5.021}, "shift_between_the_domains_as_a_share_of_the_pure_host's": 0.898, "wall's_area_in_the_cell_Å2": 98.8, "pure_host's_wall_energy_mJ_per_m2": 257, "bonds_and_charges": {"about": "An ion's neighbours are the counter-ions within 1.27 times the mean of its three shortest bonds.", "in_a_single_domain": {"Al": {"ions_by_number_of_neighbours": {"4": 62}, "shortest_mean_longest_bond_Å": [1.794, 1.912, 2.045], "least_and_most_Bader_charge": [2.48, 2.5]}, "N": {"least_and_most_Bader_charge": [-2.5, -1.92]}, "Mg": {"ions_by_number_of_neighbours": {"4": 22, "5": 1}, "shortest_mean_longest_bond_Å": [1.985, 2.084, 2.511], "least_and_most_Bader_charge": [1.69, 1.71]}, "Hf": {"ions_by_number_of_neighbours": {"4": 20, "5": 3}, "shortest_mean_longest_bond_Å": [1.929, 2.063, 2.588], "least_and_most_Bader_charge": [2.28, 2.37]}}, "within_2.9_Å_of_the_walls": {"Al": {"ions_by_number_of_neighbours": {"4": 27}, "shortest_mean_longest_bond_Å": [1.77, 1.909, 2.049], "least_and_most_Bader_charge": [2.48, 2.5]}, "N": {"least_and_most_Bader_charge": [-2.5, -1.92]}, "Mg": {"ions_by_number_of_neighbours": {"4": 9, "5": 1}, "shortest_mean_longest_bond_Å": [1.968, 2.091, 2.464], "least_and_most_Bader_charge": [1.69, 1.71]}, "Hf": {"ions_by_number_of_neighbours": {"4": 11}, "shortest_mean_longest_bond_Å": [1.948, 2.048, 2.179], "least_and_most_Bader_charge": [2.3, 2.36]}}}}, "gap_on_the_k-mesh,_which_misses_Γ,_in_a_single_domain_and_with_the_walls_eV": {"r²SCAN+rVV10": [2.91, 2.63], "HSE06": [3.72, 3.44]}, "structure_in_r²SCAN+rVV10": {"about": "The atoms within 2.9 Å of the plane where the domains were joined, in Å.", "cell": [[10.043, 0.0, 0.0], [0.0, 9.839, 0.0], [-0.133, 1.586, 25.62]], "atoms": ["Hf -0.209 6.417 -1.892", "N 2.735 6.644 -1.878", "Al -0.293 0.034 -1.987", "N 2.660 -0.186 -1.991", "Al -0.359 3.287 -1.949", "N 2.888 3.341 -2.053", "Al 4.696 6.479 -1.904", "N 7.774 6.391 -1.993", "Mg 4.763 0.045 -2.023", "N 7.862 0.119 -1.814", "Al 4.765 3.305 -1.985", "N 7.784 3.294 -1.926", "Al 2.176 8.194 -1.002", "N 0.133 8.211 -0.868", "Hf 2.296 1.646 -1.117", "N 0.254 1.657 -1.263", "Mg 2.355 4.869 -0.889", "N 0.139 4.778 -0.838", "Hf 7.350 8.222 -1.022", "N 5.309 8.065 -1.070", "Al 7.202 1.716 -0.999", "N 5.305 1.765 -1.080", "Al 7.153 4.805 -1.029", "N 5.219 4.932 -0.991", "Al 0.369 8.147 1.043", "N 2.401 8.112 0.903", "Mg 0.016 1.730 0.863", "N 2.200 1.717 0.879", "Al 0.394 4.888 1.056", "N 2.224 5.031 1.068", "Hf 5.035 8.225 0.966", "N 7.196 8.346 1.053", "Mg 5.321 1.715 0.932", "N 7.597 1.662 0.915", "Al 5.273 4.847 0.923", "N 7.236 4.817 0.885", "Hf 2.566 9.965 1.950", "N -0.112 9.691 1.966", "Mg 2.746 3.342 1.973", "N -0.278 3.454 2.014", "Al 2.820 6.455 1.935", "N -0.241 6.578 1.910", "Al 7.966 9.944 1.928", "N 4.592 9.914 1.926", "Al 7.904 3.270 1.892", "N 4.798 3.387 1.873", "Hf 7.755 6.510 1.909", "N 4.802 6.444 1.938"]}, "run_times": ["r²SCAN+rVV10 relaxation of the unit cell, with starts or steps proposed by the learned potential PET-MAD, and its Berry phases (4 atoms): 26 s on 8 vCPUs (AMD EPYC).", "r²SCAN+rVV10 relaxations and elastic bands of a clean wall in the DFT code, with starts or steps proposed by the learned potential PET-MAD (36 atoms): 259 s on 8 vCPUs (AMD EPYC).", "r²SCAN+rVV10 single points, with a search for lower electronic states (36 atoms): 39 s on 8 vCPUs (AMD EPYC).", "r²SCAN+rVV10 relaxations of the alloy's two single domains, in the DFT code, with starts or steps proposed by the learned potential PET-MAD (216 atoms): 436 s on 16 vCPUs (AMD EPYC).", "r²SCAN+rVV10 relaxations of the alloy with the wall at one place, in the DFT code, with starts or steps proposed by the learned potential PET-MAD, 5 runs (216 atoms): 421 to 598 s each on 16 vCPUs (AMD EPYC).", "r²SCAN+rVV10 elastic bands of one step of the wall, in the DFT code, with starts or steps proposed by the learned potential PET-MAD, 3 runs (216 atoms): 2,304 to 3,167 s each on 16 vCPUs (AMD EPYC).", "r²SCAN+rVV10 single points, with a search for lower electronic states (216 atoms): 2,247 s on 16 vCPUs (AMD EPYC).", "r²SCAN relaxation of the unit cell, with starts or steps proposed by the learned potential PET-MAD, and its Berry phases (4 atoms): 22 s on 8 vCPUs (AMD EPYC).", "r²SCAN single points, with a search for lower electronic states (216 atoms): 1,676 s on 16 vCPUs (AMD EPYC).", "PBEsol relaxation of the unit cell, with starts or steps proposed by the learned potential PET-MAD, and its Berry phases (4 atoms): 20 s on 8 vCPUs (AMD EPYC).", "PBEsol single points, with a search for lower electronic states (216 atoms): 488 s on 16 vCPUs (AMD EPYC).", "LDA relaxation of the unit cell, with starts or steps proposed by the learned potential PET-MAD, and its Berry phases (4 atoms): 17 s on 8 vCPUs (AMD EPYC).", "LDA single points, with a search for lower electronic states (216 atoms): 439 s on 16 vCPUs (AMD EPYC).", "HSE06 relaxation of the unit cell, with starts or steps proposed by the learned potential PET-MAD (4 atoms): 19 s on 8 vCPUs (AMD EPYC).", "HSE06 single points, with a search for lower electronic states (216 atoms): 197 s on one H200."]}